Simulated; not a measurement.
{"formula": "Fe2Co5Ge", "space_group": "Pbam", "property": "electric field gradients and quadrupole couplings", "method": {"name": "r²SCAN", "program": "dft", "known_error": "In our tests on 74 crystals, none a known magnet or with a U, 83 quadrupole couplings lay typically 10% from the measured ones, but small ones can be far off, and in four salts with nearly degenerate d orbitals Fe's Mössbauer splittings were mostly 1.6 to 3 times too large."}, "notes": ["The gradients are for atoms at rest. Vzz is the tensor's principal value of largest size. A coupling is the size of eQVzz/h, for the isotope's tabulated quadrupole moment Q (Stone, IAEA, INDC(NDS)-0833, 2021). A site's number counts its element's sites in the structure's order.", "The gradients are those of the magnetic state, whose order, uneven filling of the orbitals or slight distortion can give a site a gradient or an asymmetry that the structure's symmetry forbids. Where it makes a site's atoms differ, the largest is given. An NQR line leaves out the hyperfine field of that order, which would split it.", "The remaining notes are on the crystal's structure and ground state.", "r²SCAN puts the magnetic metals Cr, Fe and Co too low in energy beside many of their compounds, so one that has been made can seem unstable, most of all where that element is among its competing phases.", "r²SCAN can give a metal moments that are too large, or that the real one lacks, and can choose the wrong order."], "caution": "Some of these results are doubtful; see the notes after them.", "structure": {"cell": {"a": 4.864, "b": 9.558, "c": 3.916}, "sites": [["Fe", "4g", 0.1686, 0.128, 0], ["Co", "2b", 0, 0, 0.5], ["Co", "4g", 0.1781, 0.3814, 0], ["Co", "4h", 0.1338, 0.7494, 0.5], ["Ge", "2d", 0, 0.5, 0.5]], "relaxed_in": "r²SCAN", "starting_structure": "a calculated one from the Alexandria database"}, "values": {"sites": {"Fe": {"Vzz_1e21_V_per_m2": -2.5, "asymmetry": 0.36}, "Co1": {"Vzz_1e21_V_per_m2": 4.37, "asymmetry": 0.38, "Vzz_axis": "at 37° to its shortest bond (to Ge)", "isotope": "59Co", "quadrupole_coupling_size_MHz": 44.4, "highest_NQR_line_MHz": 9.38}, "Co2": {"Vzz_1e21_V_per_m2": 1.84, "asymmetry": 0.24, "Vzz_axis": "at 24° to its shortest bond (to Fe)", "isotope": "59Co", "quadrupole_coupling_size_MHz": 18.7, "highest_NQR_line_MHz": 3.98}, "Co3": {"Vzz_1e21_V_per_m2": -3.14, "asymmetry": 0.4, "Vzz_axis": "along c", "isotope": "59Co", "quadrupole_coupling_size_MHz": 31.9, "highest_NQR_line_MHz": 6.73}, "Ge": {"Vzz_1e21_V_per_m2": 2.59, "asymmetry": 0.63, "isotope": "73Ge", "quadrupole_coupling_size_MHz": 12.3, "highest_NQR_line_MHz": 1.98}}}, "ground_state": {"method": "r²SCAN", "program": "dft", "energy_above_hull_meV_per_atom": 97, "magnetic_order": "ferromagnetic"}, "notes_on_the_results": {"notes": ["By Löwdin's projections, Co1's d orbitals hold 7.86 electrons, and dxy + dx²−y² − (dxz + dyz)/2 − dz² is +0.10, with z along the axis of Vzz; Co2's d orbitals hold 7.87 electrons, and dxy + dx²−y² − (dxz + dyz)/2 − dz² is +0.07, with z along the axis of Vzz; Co3's d orbitals hold 7.78 electrons, and dxy + dx²−y² − (dxz + dyz)/2 − dz² is −0.07, with z along the axis of Vzz. These counts move charge from anions to cations, so they compare only between sites with like neighbours, and to about 0.03 electron. A positive imbalance makes Vzz more positive, but uneven p orbitals, which aren't counted, often outweigh it.", "At Fe and Ge, a coarser mesh of k-points may change the gradient by up to a quarter, or by 0.04 × 10²¹ V/m² where it is small."]}, "run_times": {"this_property": ["r²SCAN single point with electric field gradients, 2 runs (16 atoms, spin-polarised): 69 s (480 k-points) and 2.3 min (1,080 k-points) on 16 vCPUs (AMD EPYC).", "r²SCAN single point (16 atoms, 480 k-points, spin-polarised): 80 s on 16 vCPUs (AMD EPYC).", "Together these used 77 vCPU-minutes."]}}